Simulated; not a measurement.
{"formula": "Na2Li2TiSe4", "space_group": "I-42m", "property": "band gap", "method": {"name": "HSE06, without phonons or spin–orbit coupling, but for the values that name the coupling", "program": "dft", "known_error": "In our tests on 150 semiconductors to which it gave 1 to 4 eV, HSE06 missed the measured gap by 0.3 eV on average, and was up to about 1 eV too narrow in ionic ones."}, "notes": ["In our tests on 16 gaps under 4 eV, HSE06 with the coupling was 0.2 eV narrower than measured on average, and it can be 1 eV narrower in an ionic crystal.", "Coordinates of k are in the reciprocal axes of the conventional cell."], "structure": {"cell": {"a": 6.272, "c": 12.434}, "sites": [["Na", "4e", 0, 0, 0.2815], ["Li", "4c", 0, 0.5, 0], ["Ti", "2a", 0, 0, 0], ["Se", "8i", 0.2214, 0.2214, 0.1072]], "relaxed_in": "r²SCAN+rVV10", "starting_structure": "a calculated one, made by putting other elements into a structure from the Materials Project or the Crystallography Open Database and relaxing it with the learned potential PET-OMat"}, "values": {"band_gap_eV": 3.19, "gap_type": "indirect", "valence_top_at": "zone-boundary point k = (0.5, 0.5, 0)", "conduction_bottom_at": "zone-boundary point k = (0, 0, 1)", "least_direct_gap_eV": 3.41, "least_direct_gap_at": "zone-boundary point k = (0.5, 0, 0.5)", "band_gap_with_spin_orbit_eV": 3.13}, "ground_state": {"method": "r²SCAN+rVV10", "program": "dft", "energy_above_hull_meV_per_atom": 45, "band_gap_eV": 2.49, "magnetic_order": "none"}, "notes_on_the_results": {"notes": ["The gap with spin–orbit coupling is HSE06's, less the 0.06 eV that the coupling takes from the gap in r²SCAN on this structure."]}, "run_times": {"this_property": ["HSE06 single point with band energies (9 atoms, 75 k-points, bands at 6 k-points): 87 s on 16 vCPUs (Intel Xeon).", "r²SCAN single point, 2 runs (9 atoms): 15 s (147 k-points) and 21 s (36 k-points) on 4 vCPUs (Intel Xeon).", "r²SCAN single point with band energies, 3 runs (9 atoms, 36 k-points): from 17 s (bands at 30 k-points) to 23 s (bands at 42 k-points) on 4 vCPUs (Intel Xeon), summing to 61 s.", "r²SCAN+SOC single point with band energies (9 atoms, 36 k-points, with a search for the band edges over many further k-points): 22 s on 16 vCPUs (Intel Xeon).", "Together these used 36 vCPU-minutes.", "Of these, the runs added for a study of the band edges with spin–orbit coupling (methods run: r²SCAN, r²SCAN+SOC) used 12 vCPU-minutes.", "A calculation may also rest on runs that weren't added for it."]}}